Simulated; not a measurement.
{"formula": "Bi2O3", "space_group": "P31c", "property": "spontaneous polarisation and its reversal", "method": {"name": "r²SCAN, by the Berry phase along a path from a relaxed non-polar structure, at 0 K", "program": "The DFT code, with our own scripts for that structure, the path, the branch and the barrier", "known_error": "In our tests on 22 ferroelectric phases, the polarisation at 0 K was typically 28% from the one measured at finite temperature and usually too high, by half or more in all five with barriers under 5 meV per atom. At worst it was 6.6 times the measured one in SrBi₂Ta₂O₉ and 3.5 times in Sn₂P₂S₆, or 1.9 and 2.3 times other published values, which we took up only after seeing those misses. No measurement tests the barrier or the field."}, "notes": ["The polarisation by this route is the change from the reference, a non-polar structure halfway to the reversed crystal, on the one branch that the Berry phase follows over 7 points of a path from there to the crystal, which are interpolated and not relaxed. It is the charge that this route carries, and one that moves other atoms, or turns whole molecules, can give another size or the opposite sign.", "The reference was relaxed with its symmetry held, and is given with its own axes, origin and order of sites.", "The reference is the top of the path. Another route could be easier.", "The ideal field comes from the path's steepest slope of the energy against the polarisation, with the whole crystal turning over at once. Real crystals switch at far lower fields, by moving the walls between domains, if they don't break down first.", "Of six far references that were found, DFT was given only the two that a learned potential, PET-OMat, chose after relaxing each itself. No value here is the potential's.", "Where a cation has a lone pair, as Pb, Bi and Sn can, r²SCAN can greatly overstate the polar distortion, as it did in PbTiO₃ and Sn₂P₂S₆.", "Spin–orbit coupling, which the path leaves out, may narrow the gap along it, and if it closes the gap the polarisation doesn't hold.", "Beside a near reference, a far one is taken for the top of the polar well only where a firm path with a low barrier leads to it.", "The remaining notes are on the crystal's structure and ground state.", "With spin–orbit coupling a gap in r²SCAN is usually too narrow, so it needn't be nearer the real one than the gap without."], "caution": "Some of these results are doubtful; see the notes after them.", "values": {"spontaneous_polarisation_μC_per_cm2": null, "switching_barrier_upper_bound_meV_per_atom": 214, "polar_well_depth_upper_bound_meV_per_atom": 214, "ideal_switching_field_upper_bound_MV_per_cm": 44.9, "polarisation_by_this_route_μC_per_cm2": 72.0, "its_components_along_the_axes_μC_per_cm2": {"c": -72.0}, "quanta_between_branches_μC_per_cm2": {"c": 30.4}, "shifts_along_the_polarisation_Å": {"Bi1": 0.51, "Bi2": 0.52, "O1": 0.2, "O2": -0.2}, "reference_band_gap_eV": 0.62, "reference_energy_above_the_crystal_meV_per_atom": 214, "reference_structure": {"space_group": "P-62c", "cell": {"a": 7.568, "c": 6.403}, "sites": [["Bi", "2c", "1/3", "2/3", 0.25], ["Bi", "6h", 0.361, 0.1432, 0.25], ["O", "6g", 0.4656, 0, 0], ["O", "6h", 0.123, 0.8459, 0.25]]}}, "structure": {"cell": {"a": 7.803, "c": 6.087}, "sites": [["Bi", "2b", "1/3", "2/3", 0], ["Bi", "6c", 0.1435, 0.3413, 0.4979], ["O", "6c", 0.0807, 0.4922, 0.8005], ["O", "6c", 0.116, 0.867, 0.1173]], "relaxed_in": "r²SCAN", "starting_structure": "a calculated one from the Materials Project"}, "ground_state": {"method": "r²SCAN", "program": "dft", "energy_above_hull_meV_per_atom": 35, "magnetic_order": "none"}, "notes_on_the_results": {"notes": ["The polarisation is given as this route's and not as the crystal's, since another route gives a different one, and might be the easier if the paths were relaxed.", "The shifts of the crystal's sites run from the reference to the crystal, and are measured from the mean of the O atoms. The largest shift in any direction is 0.59 Å, of O.", "The path has a gap at every point that was calculated.", "Another reference, in space group P6_3/mmc, lies 249 meV per atom above the crystal. It gives no firm polarisation, since it has no gap, or one under 0.15 eV, in r²SCAN (whose gaps are usually too narrow). Followed across the little gap that is left, its path gives a polarisation of 72.0 μC/cm² along −c and a barrier of 249 meV per atom, which are too unsure to be given as values.", "The search went on to far references, which take a large shear, or a shift of over 1.2 Å for some atom or 0.56 Å as a root mean square. Their paths' values are printed only for comparison, since a real crystal may well not switch by so long a route.", "A far one, in space group C2/c, lies 57.5 meV per atom above the crystal. Its unrelaxed path's barrier is 154 meV per atom, and it carries 19.1 μC/cm².", "A far one, in space group Cmce, lies 83.0 meV per atom above the crystal. Its unrelaxed path's barrier is 161 meV per atom, and it carries 102 μC/cm².", "The remaining notes are on the crystal's structure and ground state.", "The crystal lies 35 meV per atom above another structure of this formula, a measured one (COD 1526458) in space group P2_1/c.", "Without spin–orbit coupling, a wide gap in r²SCAN of an oxide of Bi is typically within about 10% of the measured edge of absorption."]}, "run_times": {"this_property": ["r²SCAN relaxation, 2 runs (20 atoms, 36 k-points): 17 s (8 steps) and 29 s (9 steps) on 4 vCPUs (AMD EPYC).", "r²SCAN relaxation, 7 runs (20 atoms): from 8 s (80 k-points, 4 steps) to 17 s (36 k-points, 11 steps) on 16 vCPUs (AMD EPYC), summing to 81 s.", "r²SCAN single point, 3 runs (20 atoms): from 10 s to 20 s (both of those: 150 k-points) on 4 vCPUs, summing to 46 s.", "r²SCAN single point with band energies, 4 runs (20 atoms): from 8 s (32 k-points, bands at 65 k-points) to 16 s (80 k-points, bands at 64 k-points) on 16 vCPUs (AMD EPYC), summing to 45 s.", "r²SCAN single point with band energies, 7 runs (20 atoms): from 8 s (32 k-points, bands at 8 k-points) to 23 s (80 k-points, bands at 18 k-points) on 4 vCPUs (AMD EPYC), summing to 1.7 min.", "r²SCAN single point with Berry-phase polarisation, 23 runs (20 atoms): from 31 s to 78 s (both of those: 80 k-points) on 4 vCPUs (AMD EPYC), summing to 22 min.", "r²SCAN single point with Berry-phase polarisation, 10 runs (20 atoms): from 34 s (80 k-points) to 48 s (96 k-points) on 16 vCPUs (AMD EPYC), summing to 7.0 min.", "The learned potential PET-OMat, screening of polarisation-switching paths (20 atoms, 6 paths): 25 s on 4 vCPUs (Intel Xeon).", "Together these used 4.1 vCPU-hours."]}}